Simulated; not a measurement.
{"formula": "Ta3NbC4", "space_group": "Cmmm", "property": "surface energy and work function", "of": {"face": "(2 0 1)", "termination": "Ta3NbC4, with Ta3NbC4 at 2.23 Å beneath it as cut"}, "method": {"name": "r²SCAN on a slab", "program": "dft", "known_error": "In our r²SCAN tests, work functions were 0.2 eV too low on average and up to 0.7 (37 faces of 16 crystals), and five elements' mean surface energies within 21% of measurement; compounds' are untested."}, "notes": ["The surface stress is rough: in our test on one face of a metal, it went from 0.8 to 1.9 N/m with the mesh and the thickness.", "The slab is bare and stoichiometric. A learned potential (PET-OMat) chose its cut and starting positions, from which r²SCAN relaxed it. A reconstruction may have been missed, and no other thickness was tried.", "The values leave out spin–orbit coupling."], "structure": {"cell": {"a": 6.315, "b": 8.939, "c": 3.159}, "sites": [["Ta", "2a", 0, 0, 0], ["Ta", "4f", 0.25, 0.25, 0.5], ["Nb", "2b", 0.5, 0, 0], ["C", "4h", 0.2469, 0, 0.5], ["C", "4i", 0, 0.2483, 0]], "relaxed_in": "r²SCAN", "starting_structure": "a calculated one from the Alexandria database", "slab": {"atoms": 40, "thickness_A": 11.2, "surface_cell": {"a": 6.32, "b": 6.32, "gamma": 90.0}}}, "values": {"surface_energy_J_per_m2": 1.67, "work_function_eV": 3.57, "tensile_surface_stress_averaged_over_directions_N_per_m": 4.6, "outer_atoms_move_out_from_slab_middle_A": {"C": 0.06, "Ta": -0.13, "Nb": -0.12}}, "ground_state": {"method": "r²SCAN", "program": "dft", "energy_above_hull_meV_per_atom": 9, "magnetic_order": "none"}, "notes_on_the_results": {"notes": ["The cut breaks 22.5 Ta–Ta (3.16 Å), 15.0 Ta–C (2.22 to 2.23 Å), 15.0 Ta–Nb (3.16 Å), 5.0 Nb–C (2.25 Å) and 2.5 Nb–Nb (3.16 Å) bonds per nm², for the two new faces together."]}, "run_times": {"this_property": ["The learned potential PET-OMat, first guess at the structure, which DFT may not use (8 atoms): 8 s on 4 vCPUs (Intel Xeon).", "The learned potential PET-OMat, screening and relaxations of candidate slabs, 3 runs (at most 112 atoms): from 21 s (1 face) to 1.8 min (13 faces) on 16 vCPUs, summing to 3.2 min.", "r²SCAN relaxation in a fixed cell (24 atoms, 72 k-points, cell with vacuum, 7 steps): 83 s on 4 vCPUs (Intel Xeon 6975P-C).", "r²SCAN single point, 3 runs: from 19 s (8 atoms, 2,430 k-points) to 2.1 min (24 atoms, 162 k-points, cell with vacuum) on 4 vCPUs, summing to 4.2 min.", "r²SCAN relaxation in a fixed cell, 2 runs (36 k-points, cell with vacuum): 39 s (40 atoms, 7 steps) and 59 s (48 atoms, 5 steps) on 16 vCPUs (AMD EPYC).", "r²SCAN single point, 3 runs: from 18 s (16 atoms, 1,053 k-points) to 72 s (48 atoms, 81 k-points, cell with vacuum) on 16 vCPUs (AMD EPYC), summing to 2.0 min.", "Together these used 2.2 vCPU-hours.", "These runs were for 3 cuts of its faces together."]}}